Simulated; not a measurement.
{"formula": "GeTe", "space_group": "Cmcm", "property": "band gap", "method": {"name": "HSE06, without phonons or spin–orbit coupling, but for the values that name the coupling", "program": "dft", "known_error": "In our tests on 27 semiconductors to which it gave under 1 eV, HSE06 missed the measured gap by 0.2 eV on average."}, "notes": ["HSE06's band edges were sought on its k-mesh, at points where the ground state's bands lie at or near their edges, and where its own levels pointed to a narrower gap. So a place that symmetry doesn't fix is usually taken from those bands, and is only rough.", "The change that spin–orbit coupling makes to the gap is from HSE06 made self-consistent with it.", "In our tests on 16 gaps under 4 eV, HSE06 with the coupling was 0.2 eV narrower than measured on average, and it can be 1 eV narrower in an ionic crystal.", "Coordinates of k are in the reciprocal axes of the conventional cell."], "caution": "The crystal's structure or ground state is in some doubt; see the notes after the results.", "values": {"band_gap_eV": 0.5, "gap_type": "indirect", "valence_top_at": "near k = (0.38, 0.18, 0)", "conduction_bottom_at": "near k = (0.43, 1, 0)", "least_direct_gap_eV": 0.82, "least_direct_gap_at": "near k = (0, 0, 0.43)", "band_gap_with_spin_orbit_eV": 0.42, "least_direct_gap_with_spin_orbit_eV": 0.76}, "measured": ["Measured on GeTe (amorphous): optical gap 0.7 eV (298 K, Tauc gap).", "Measured on GeTe (R3m): optical gap 0.8 eV (crystalline, approximate absorption edge, probably Burstein-shifted above the true gap).", "Measured on GeTe (amorphous): optical gap 0.5 eV (300 K, photon energy where absorption coefficient is 100 cm-1, optical absorption)."], "structure": {"cell": {"a": 4.216, "b": 12.279, "c": 4.269}, "sites": [["Ge", "4c", 0, 0.1479, 0.25], ["Te", "4c", 0, 0.3675, 0.25]], "relaxed_in": "r²SCAN+rVV10", "starting_structure": "a calculated one from the Open Quantum Materials Database"}, "ground_state": {"method": "r²SCAN+rVV10", "program": "dft", "energy_above_hull_meV_per_atom": 83, "band_gap_eV": 0.21, "band_gap_with_spin_orbit_eV": 0.14, "magnetic_order": "none"}, "notes_on_the_results": {"notes": ["At their nearest, the two edges' k-points lie 0.29 Å⁻¹ apart.", "The remaining notes are on the crystal's structure and ground state.", "The crystal lies 83 meV per atom above another structure of this formula, one from Alexandria in space group R-3m.", "Another structure of this formula, one from the Materials Project in space group R3m, lies 58 meV per atom below the crystal."]}, "run_times": {"this_property": ["HSE06 single point with band energies, 5 runs (4 atoms): from 8 s (36 k-points, bands at 3 k-points) to 20 s (189 k-points, bands at 12 k-points) on 16 vCPUs (AMD EPYC), summing to 77 s.", "HSE06+SOC single point with band energies (4 atoms, 36 k-points, bands at 3 k-points): 27 s on 16 vCPUs (AMD EPYC).", "Together these used 28 vCPU-minutes."]}}